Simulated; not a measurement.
{"formula": "ScCoRh2C", "space_group": "P4/mmm", "property": "Bader charges", "method": {"name": "r²SCAN, with Bader's analysis of the density", "program": "our DFT code", "known_error": "In our tests on over 100 crystals, our DFT code's and VASP's mean charges of an element differed by 0.01 e in the median, and by about 0.3 e at most, in perchlorates, where our DFT code's match a calculation with all the electrons."}, "notes": ["A Bader charge is not an oxidation state: in a salt it's usually smaller, and in an alloy it also counts how the atoms share the space.", "Our own script averages the atoms' charges, and gives any maximum of the density on a bond between two like atoms of a non-metal or metalloid to those atoms.", "Electrons between the atoms, as in an electride, count as an atom's unless the density has a maximum there.", "The remaining notes are on the crystal's structure and ground state.", "r²SCAN puts the magnetic metals Cr, Fe and Co too low in energy beside many of their compounds, so one that has been made can seem unstable, most of all where that element is among its competing phases.", "r²SCAN can give a metal moments that are too large, or that the real one lacks, and can choose the wrong order."], "structure": {"cell": {"a": 4.089, "c": 3.787}, "sites": [["Sc", "1a", 0, 0, 0], ["Co", "1c", 0.5, 0.5, 0], ["Rh", "2e", 0, 0.5, 0.5], ["C", "1d", 0.5, 0.5, 0.5]], "relaxed_in": "r²SCAN", "starting_structure": "a calculated one from the Alexandria database"}, "values": {"mean_charges_e": {"Sc": 1.65, "Co": 0.13, "Rh": -0.43, "C": -0.93}, "mean_basin_volumes_Å3": {"Sc": 9.9, "Co": 12.0, "Rh": 16.9, "C": 7.7}}, "ground_state": {"method": "r²SCAN", "program": "our DFT code", "energy_above_hull_meV_per_atom": 122, "magnetic_order": "antiferromagnetic"}, "run_times": {"this_property": ["Our DFT code, r²SCAN single point with Bader charges (10 atoms, 9×9×9 k-mesh, spin-polarised): 52 s on 16 vCPUs (Intel Xeon)."]}}